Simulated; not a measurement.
{"formula": "ZnMnTeSe", "space_group": "R3m", "property": "electric field gradients and quadrupole couplings", "method": {"name": "r²SCAN+rVV10", "program": "dft", "known_error": "In our tests on 74 crystals, none a known magnet or with a U, 83 quadrupole couplings lay typically 10% from the measured ones, but small ones can be far off, and in four salts with nearly degenerate d orbitals Fe's Mössbauer splittings were mostly 1.6 to 3 times too large."}, "notes": ["The gradients are for atoms at rest. Vzz is the tensor's principal value of largest size. A coupling is the size of eQVzz/h, for the isotope's tabulated quadrupole moment Q (Stone, IAEA, INDC(NDS)-0833, 2021).", "Spin–orbit coupling is left out, which can move the gradients at and beside Te. In our tests it moved some heavy elements' by next to nothing, and Bi's in Bi₂Se₃ by over half.", "The gradients are those of the magnetic state, whose order, uneven filling of the orbitals or slight distortion can give a site a gradient or an asymmetry that the structure's symmetry forbids. Where it makes a site's atoms differ, the largest is given. An NQR line leaves out the hyperfine field of that order, which would split it.", "The remaining notes are on the crystal's structure and ground state.", "Without a U, the gap in r²SCAN+rVV10 of a compound with moments on an open d shell can be several times too narrow.", "With spin–orbit coupling a gap in r²SCAN+rVV10 is usually too narrow, so it needn't be nearer the real one than the gap without.", "r²SCAN+rVV10 can choose the wrong magnetic order, or give one to a crystal that really has none."], "caution": "The crystal's structure or ground state is in some doubt; see the notes after the results.", "structure": {"cell": {"a": 4.222, "c": 20.557}, "sites": [["Zn", "3a", 0, 0, 0], ["Mn", "3a", 0, 0, 0.4881], ["Te", "3a", 0, 0, 0.6211], ["Se", "3a", 0, 0, 0.1193]], "relaxed_in": "r²SCAN+rVV10", "starting_structure": "a calculated one from the Alexandria database"}, "values": {"sites": {"Zn": {"Vzz_1e21_V_per_m2": 0.085, "asymmetry": 0.2, "isotope": "67Zn", "quadrupole_coupling_size_MHz": 0.252, "highest_NQR_line_MHz": 0.075}, "Mn": {"Vzz_1e21_V_per_m2": 1.0, "asymmetry": 0.23, "Vzz_axis": "towards a neighbouring Te", "isotope": "55Mn", "quadrupole_coupling_size_MHz": 7.97, "highest_NQR_line_MHz": 2.37}, "Te": {"Vzz_1e21_V_per_m2": -4.74, "asymmetry": 0.17}, "Se": {"Vzz_1e21_V_per_m2": 3.77, "asymmetry": 0.08}}}, "ground_state": {"method": "r²SCAN+rVV10", "program": "dft", "energy_above_hull_meV_per_atom": 37, "magnetic_order": "antiferromagnetic"}, "notes_on_the_results": {"notes": ["By Löwdin's projections, Mn's d orbitals hold 5.35 electrons, and dxy + dx²−y² − (dxz + dyz)/2 − dz² is +0.01, with z along the axis of Vzz. These counts move charge from anions to cations, so they compare only between sites with like neighbours, and to about 0.03 electron. A positive imbalance makes Vzz more positive, but uneven p orbitals, which aren't counted, often outweigh it.", "The remaining notes are on the crystal's structure and ground state.", "A non-collinear magnetic order, of which none was calculated, is likely to be lower.", "In its magnetic order, a distortion strains the crystal by up to 0.3%, which is averaged out in the structure that is given."]}, "run_times": {"this_property": ["r²SCAN+rVV10 single point with electric field gradients (8 atoms, 200 k-points, spin-polarised): 24 s on 16 vCPUs (AMD EPYC).", "r²SCAN+rVV10 single point (8 atoms, 200 k-points, spin-polarised): 26 s on 16 vCPUs (AMD EPYC).", "Together these used 13 vCPU-minutes."]}}